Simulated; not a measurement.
{"formula": "Tb7NiI12", "space_group": "R-3", "property": "band gap", "method": {"name": "HSE06, without phonons or spin–orbit coupling", "program": "our DFT code", "known_error": "We have no test on such magnets, and in our tests on 44 magnetic insulators of 3d metals HSE06 missed the measured gap by 0.7 eV on average."}, "notes": ["Whether the gap is direct is judged in the zone of the magnetic cell, which is twice as large as the crystal's primitive cell and folds its bands.", "Spin–orbit coupling, which is left out, may narrow or close this gap.", "In our tests on 207 iodides, it took 0.2 eV off the gap in the median, and up to 0.5.", "Real 4f levels can lie within the gap, and absorb light below it.", "HSE06 with spin–orbit coupling isn't set up here for magnets.", "The remaining notes are on the crystal's structure and ground state.", "Tb is calculated as trivalent, with its 4f electrons held in the core, so their moment and levels are left out. Its PAW file is pslibrary's, regenerated with an added f projector that was set by agreement with VASP.", "r²SCAN+rVV10 can choose the wrong magnetic order, or give one to a crystal that really has none."], "caution": "The crystal's structure or ground state is in some doubt; see the notes after the results.", "values": {"band_gap_eV": 0.29, "gap_type": "indirect", "least_direct_gap_eV": 0.5, "band_gap_with_spin_orbit_eV": null, "sizes_of_the_largest_moments_within_atomic_spheres_μB": {"Tb": 0.24, "Ni": 0.1}}, "structure": {"cell": {"a": 15.399, "c": 10.468}, "sites": [["Tb", "3a", 0, 0, 0], ["Tb", "18f", 0.0435, 0.1563, 0.3552], ["Ni", "3b", 0, 0, 0.5], ["I", "18f", 0.0181, 0.5864, 0.1618], ["I", "18f", 0.0525, 0.1869, 0.8409]], "relaxed_in": "r²SCAN+rVV10", "starting_structure": "a calculated one from the Materials Project"}, "ground_state": {"method": "r²SCAN+rVV10", "program": "our DFT code", "energy_above_hull_meV_per_atom": 0, "band_gap_eV": 0.07, "magnetic_order_without_4f_moments": "antiferromagnetic", "kind_of_order_is_decided_in_this_method": false}, "notes_on_the_results": {"notes": ["The remaining notes are on the crystal's structure and ground state.", "The magnetic order is undecided, since the lowest states are too close to rank with confidence. The spins lie 9.6 Å or more apart and hardly couple, so they would be paramagnetic at all but the lowest temperatures."]}, "run_times": {"this_property": ["Our DFT code, HSE06 single point with band energies, 2 runs (40 atoms, 4 k-points, spin-polarised): 2.1 h (bands at 3 k-points) and 4.0 h (bands at 8 k-points) on 32 vCPUs (AMD EPYC).", "Our DFT code, PBEsol+U single point (40 atoms, 4 k-points, spin-polarised): 43 s on 16 vCPUs (AMD EPYC).", "Our DFT code, HSE06 single point (40 atoms, 4 k-points, spin-polarised): 22 min on 32 vCPUs (AMD EPYC).", "Together these used 205 vCPU-hours."]}}